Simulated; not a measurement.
{"formula": "Cs6SF4", "space_group": "Cmcm", "property": "refractive index and optical absorption", "method": {"name": "r²SCAN+rVV10 by independent particles, moved to HSE06's gap, without excitons, local fields, phonons or spin–orbit coupling", "program": "dft", "known_error": "In our tests on 54 crystals with direct gaps over 1.2 eV, it missed the refractive index measured below the gap by 3% on average, while Abbe numbers were about a quarter too high, and absorption near the edge was often only half the measured."}, "notes": ["The onsets share the error of HSE06's gap. In our tests on 150 semiconductors to which it gave 1 to 4 eV, HSE06 missed the measured gap by 0.3 eV on average, and was up to about 1 eV too narrow in ionic ones.", "The remaining notes are on the crystal's structure and ground state.", "The gap in r²SCAN+rVV10 is typically 20 to 30% too narrow, by our tests."], "values": {"refractive_index_at_long_wavelengths": 1.71, "electronic_permittivity": 2.92, "refractive_index_at_589_nm": 1.75, "refractive_index_at_589_nm_by_polarisation": {"along a": 1.75, "along b": 1.77, "along c": 1.73}, "birefringence_at_long_wavelengths": 0.028, "birefringence_at_589_nm": 0.041, "abbe_number": 21, "onset_of_direct_absorption_at_1_per_μm_eV": 3.58, "onset_above_band_gap_eV": 0.39, "onset_of_direct_absorption_at_10_per_μm_eV": 4.03, "direct_absorption_at_589_nm_per_μm": 0, "efficiency_of_an_ideal_solar_cell_0.5_μm_thick_by_direct_absorption_percent": 1.5}, "structure": {"cell": {"a": 4.458, "b": 13.67, "c": 21.598}, "sites": [["Cs", "4a", 0, 0, 0], ["Cs", "4c", 0, 0.1639, 0.25], ["Cs", "8f", 0, 0.2676, 0.5848], ["Cs", "8f", 0, 0.4582, 0.156], ["S", "4c", 0, 0.8421, 0.25], ["F", "8f", 0, 0.0991, 0.1206], ["F", "8f", 0, 0.363, 0.0371]], "relaxed_in": "r²SCAN+rVV10", "starting_structure": "a calculated one from the Alexandria database"}, "ground_state": {"method": "r²SCAN+rVV10", "program": "dft", "energy_above_hull_meV_per_atom": 25, "magnetic_order": "none"}, "notes_on_the_results": {"notes": ["Every transition is moved up by 0.61 eV, which makes the least direct gap 3.21 eV, as in HSE06. The band gap in HSE06 is 3.19 eV, and without phonons nothing is absorbed between the two.", "The transition across r²SCAN+rVV10's least direct gap, at Γ, is weak: its Kane energy 2|p|²/m is 0.34 eV, as a mean over polarisations (1.0 along a, 0.00 along b and 0.00 along c). That is summed over the 2 transitions within about 0.03 eV of the lowest. The first transition at that point whose mean Kane energy is 1 eV or more lies 0.42 eV higher.", "Direct absorption that is under 1 per μm, but can still matter in a thick piece, begins at the least direct gap of 3.21 eV.", "Some polarisation reaches 1 per μm at 3.26 eV, and each has done so by 3.69 eV. But they don't all reach it at once until 3.84 eV. By axis, it is first reached at 3.26 eV along a, 3.61 eV along b and 3.68 eV along c.", "Up to 10 eV, the mean ε₂, smoothed by 0.1 eV, has peaks of 1.8 at 4.8 eV, 1.4 at 6.4 eV, 1.4 at 7.4 eV and 1.6 at 8.6 eV.", "Sunlight (AM1.5G) offers 1.1 mA/cm² above the band gap of 3.19 eV, of which a film 500 nm thick on a mirror, with no reflection at its front, absorbs 0.6. With only the radiative loss of a perfect absorber with that gap, a film's efficiency would be 1.5%."]}, "run_times": {"this_property": ["HSE06 single point with band energies (22 atoms, 20 k-points, bands at 5 k-points): 33 s on 32 vCPUs (Intel Xeon).", "r²SCAN+rVV10 single point with independent-particle optics (22 atoms, 40 k-points, 20-point k-mesh for the optics, 203 bands, k·p interpolation between the k-points): 24 s on 16 vCPUs (AMD EPYC).", "r²SCAN+rVV10 single point with independent-particle optics (22 atoms, 40 k-points, 1 k-point for the optics, 49 empty bands): 21 s on 16 vCPUs (AMD EPYC).", "Together these used 30 vCPU-minutes."]}}